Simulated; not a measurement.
{"formula": "LiCoMnO4", "space_group": "Imma", "property": "a calculation that gave no result", "of": {"calculation": "magnetocrystalline anisotropy", "settings": {"functional": "r2SCAN", "self-consistent": false}}, "method": {"name": "magnetocrystalline anisotropy, for the crystal as relaxed in r²SCAN+U (U = 2.3 eV on Co and 1.7 eV on Mn)", "program": "dft"}, "notes": ["The remaining notes are on the crystal's structure and ground state.", "In our tests on oxides, the gap in r²SCAN with a U missed measured ones by 0.5 eV on average, and was about as often too wide as too narrow.", "r²SCAN+U can choose the wrong magnetic order, or give one to a crystal that really has none."], "caution": "The crystal's structure or ground state is in some doubt; see the notes after the results.", "structure": {"cell": {"a": 5.684, "b": 5.709, "c": 7.999}, "sites": [["Li", "4e", 0, 0.25, 0.6286], ["Co", "4c", 0.25, 0.25, 0.25], ["Mn", "4a", 0, 0, 0], ["O", "8h", 0, 0.0269, 0.236], ["O", "8i", 0.2231, 0.25, 0.0105]], "relaxed_in": "r²SCAN+U (U = 2.3 eV on Co and 1.7 eV on Mn)", "starting_structure": "a calculated one from the Open Quantum Materials Database"}, "ground_state": {"method": "r²SCAN+U", "program": "dft", "energy_above_hull_meV_per_atom": 0, "magnetic_order": "antiferromagnetic"}, "notes_on_the_results": {"notes": ["The anisotropy is not settled, since the spins' response to spin–orbit coupling comes out unstable. An unstable response may be the method's fault, or the calculated collinear order may be no minimum.", "The remaining notes are on the crystal's structure and ground state.", "The crystal's relaxation began in space group C2/c with 14 atoms in the primitive cell, and ended within 0.03 Å of the higher symmetry of space group Imma.", "Learned potentials relaxed some other structures of this formula and put them higher, and DFT didn't calculate them, so one may still be lower."]}, "run_times": {"this_calculation": ["r²SCAN single point with force-theorem magnetic anisotropy, stopped by an error, 3 runs (28 atoms, 32 k-points, spin-polarised): 21 to 44 s each on 16 vCPUs (AMD EPYC), summing to 97 s."]}}